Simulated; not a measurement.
{"formula": "Ca2Mg5Ag3", "space_group": "Cmc2_1", "property": "orbital make-up of the electronic states", "method": {"name": "r²SCAN, with Löwdin's projections of the states", "program": "our DFT code", "known_error": "In our tests on 61 crystals, our DFT code and VASP agreed within 0.05 eV on a centre and 1 point on a share nine times in ten, but another choice of orbitals often changes a share by 10 to 60% of itself, and typically moves a centre by 0.1 eV, or by 0.3 for an early metal's d and 0.7 for a metal's p."}, "notes": ["Our DFT code projects the states on free atoms' orbitals, made orthogonal by Löwdin's method, and our own script averages over energy, so counts and shares are approximate.", "A shell's centre is the mean energy of the middle 80% of its filled states, over all its element's atoms, and its marks are the means around their 10% and 90% points. Its count includes its share of the bonds, so a formally empty shell has one too.", "Energies are from the Fermi level, and states are counted down to −12 eV. A shell may have gaps between its marks, so its centre is a mean and needn't be a level. Weight in a distant band can pull a mark far out, and the centre too.", "Densities of states are of both spins, and are converged to about 5%, except beside narrow peaks and in dips. Those at the Fermi level are averaged over about 0.1 eV, so beside a steep edge they take in its tail.", "The empty d shell of Ca is projected on for the shares, and not for the counts.", "The d shell of Ca is wide enough to take in part of the neighbours' states, so its weight at the Fermi level can be too high."], "caution": "Some of these results are doubtful; see the notes after them.", "structure": {"cell": {"a": 4.549, "b": 27.484, "c": 7.497}, "sites": [["Ca", "4a", 0, 0.0241, 0], ["Ca", "4a", 0, 0.3239, 0.0721], ["Mg", "4a", 0, 0.0975, 0.3771], ["Mg", "4a", 0, 0.2086, 0.27], ["Mg", "4a", 0, 0.2086, 0.8787], ["Mg", "4a", 0, 0.3697, 0.5461], ["Mg", "4a", 0, 0.4436, 0.1733], ["Ag", "4a", 0, 0.1133, 0.7573], ["Ag", "4a", 0, 0.2655, 0.5749], ["Ag", "4a", 0, 0.4564, 0.7911]], "relaxed_in": "r²SCAN", "starting_structure": "a calculated one from the Alexandria database"}, "values": {"filled_shells": {"Ag 4d": {"electrons_per_atom": 9.9, "centre_eV": -5.32, "lower_mark_eV": -5.6, "upper_mark_eV": -5.1}}, "states_at_the_fermi_level_per_eV_per_atom": 0.49, "mean_states_per_eV_per_atom_in_ranges_from_the_fermi_level": {"−1.5 to 0 eV": 0.39, "−0.3 to 0 eV": 0.45, "0 to 0.3 eV": 0.51, "0 to 1.5 eV": 0.49}, "shares_at_the_fermi_level_percent": {"Ca 3d": 26, "Ag 4d": 2, "the rest": 72}, "states_at_the_fermi_level_per_eV_per_atom_of_its_element": {"Ca 3d": 0.65, "Ag 4d": 0.028}}, "ground_state": {"method": "r²SCAN", "program": "our DFT code", "energy_above_hull_meV_per_atom": 34, "magnetic_order": "none"}, "notes_on_the_results": {"notes": ["Within 1.5 eV of the Fermi level the density of states, per eV and atom and averaged over about 0.1 eV, is highest (0.56) at +0.80 eV. Within 1.5 eV of the Fermi level it is lowest (0.32) at −1.10 eV.", "The rest of the states lies in shells that aren't named, such as most elements' outer s, or in no orbital, as between the atoms. At the Fermi level it is so large that the named shells are a poor description. Most metals' empty p shells aren't projected on, so their neighbours' counts and shares take in part of that weight."]}, "run_times": {"this_property": ["Our DFT code, r²SCAN single point with density of states, 2 runs (20 atoms, 320 k-points, 2,025-point k-mesh for the density of states): 7.0 to 7.7 min each on 16 vCPUs (Intel Xeon).", "Of these, the runs added for the analysis of the shells (methods run: r²SCAN) used 1.9 vCPU-hours.", "Of these, the runs added for the analysis of the Fermi level (methods run: r²SCAN) used 2.0 vCPU-hours.", "A calculation may also rest on runs that weren't added for it."]}}